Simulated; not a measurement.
{"formula": "GaAl7N8", "space_group": "Cm", "property": "a dopant's or impurity's charge states, levels and formation energy", "of": {"defect": "Hf on Al's site", "site": ["Al", "4b", 0.3348, 0.2494, 0.1681]}, "series": ["Guests on Al's site in GaAl7N8 (Cm)", "Hf on Al's site in different crystals"], "results": {"r²SCAN": {"method": {"name": "r²SCAN supercell at one k-point, searched from several starting structures in PBEsol, corrected for its size, and set against HSE06's band edges, with the energies of the states that are stable or nearly so from a larger supercell of 128 atoms", "program": "VASP 6.6.1 for the supercells and the alignment of the band edges, and our DFT code for the host's permittivities, gap in HSE06 and competing phases, with our own scripts for the search, the relaxations and the size correction", "known_error": "As it's run here, against 33 measured levels of 4d and 5d metals on a site (21 in Si or Ge), this method was 0.18 eV off on average, or 14% of the gap (35% at worst), and mostly too high, where guessing mid-gap is 26% off. Any that it didn't find in the gap (5) count as at its edge. That passed our mark. As it's run here, 16 levels of single donors were 0.12 eV from measured ones on average, or 39% of their mean depth. It gave no value for 4 more, which may be the harder ones. The tests of the method as it's run here weren't blind: the calculation, and our rules for which values count, were refined after results on those cases had been seen, though nothing was fitted to them. With earlier builds and no larger supercell, a blind test missed our pass mark on 20 donors, whose depths were 0.15 eV from measured ones on average (75% of the mean depth). Formation energies were checked only for 8 interstitial 3d metals in Si, and were 0.43 eV (16%) from measured ones on average, and mostly too low.", "formation_energies": "They are VASP's, all raised by 0.10 eV, which is our DFT code's difference from it on single points at a charge of +1, each with its own elements. That is because VASP's PAW files here are lighter."}, "values": {"host_band_gap_in_HSE06_eV": 5.23, "stable_charges": [1, 0], "further_charges_may_be_stable": true, "transition_levels": [{"charges": "+1/0", "rests_on": "the carrier's orbital in the distorted cell without it, which avoids self-interaction", "above_valence_band_eV": 4.51, "below_conduction_band_eV": 0.72, "kind": "electron localised at the defect"}], "formation_energy_with_fermi_level_at_valence_band_top_eV": {"+1": -1.48, "0": 3.03, "-1": 8.75, "-2": 13.91}, "formation_energy_with_fermi_level_in_mid_gap_eV": 1.13, "growth_for_these_energies": {"favours_the_defect": "most", "chemical_potentials_from_elements_at_0_K_eV": {"Hf": -2.63, "Al": -1.96}, "in_equilibrium_with": ["elemental Ga", "solid GaN from the Materials Project", "solid AlN from the Materials Project", "solid Hf₃N₄ from the Materials Project"]}, "unpaired_electrons": {"+1": 0, "0": 1}, "capture_of_a_carrier": {"charge_before": 0, "captures": "hole", "zero_phonon_line_eV": 4.51, "relaxation_energy_eV": 0.99, "mean_phonon_energy_meV": 73, "huang_rhys_factor": 13.5, "classical_barrier_to_nonradiative_capture_eV": 3.14, "emission_peak_if_radiative_eV": 3.52, "emission_width_at_300_K_eV": 0.67}}, "bader_charges": {"method": "Bader's partition of r²SCAN's density in our DFT code, on VASP's structures and spins, in units of e. They are usually much smaller than formal charges.", "by_the_cell's_charge": {"+1": {"guest": 2.35, "atom_that_it_replaces": 2.5, "nearest_neighbours": [{"element": "N", "count": 4, "mean_charge": -2.18, "in_the_perfect_crystal": -2.4}]}}}, "second_code": {"method": "Our DFT code repeated the stable states in r²SCAN as single points on VASP's structures and spins, with its own PAW files and its own energies of the elements. It then searched each for a lower electronic state, with the spin free and the atoms held. The structures, the band edges, any change in a larger supercell and any hydrogen-like estimate are taken from the first calculation, so those aren't checked. For a localised carrier only the closed shell at its structure was repeated, since its energy is taken from that.", "levels_above_valence_band": {"(+1/0)": {"VASP_eV": 4.51, "dft_eV": 4.51, "difference_as_percent_of_the_gap": 0.1}}, "formation_energy_from_the_elements_in_mid_gap": {"VASP_eV": 0.36, "dft_eV": 0.46, "difference_as_percent": 26.9}, "search_by_charge": {"+1": "It found no state more than 0.05 eV lower."}}}, "HSE06": {"method": {"name": "HSE06 supercell at one k-point, with the atoms relaxed from where r²SCAN left them after a search in PBEsol, and corrected for its size, with r²SCAN's changes of energy in a larger supercell of 128 atoms", "program": "Our DFT code, after the semilocal runs in VASP 6.6.1, with our own scripts for the search, the relaxations and the size correction", "known_error": "As it's run here, against 33 measured levels of 4d and 5d metals on a site (21 in Si or Ge), this method was 0.12 eV off on average, or 10% of the gap (32% at worst), and mostly too high, where guessing mid-gap is 26% off. Any that it didn't find in the gap (6) count as at its edge. That passed our mark. As it's run here, 19 levels of single donors were 0.10 eV from measured ones on average, or 32% of their mean depth. It gave no value for 1 more, which may be the harder ones. The tests of the method as it's run here weren't blind: the calculation, and our rules for which values count, were refined after results on those cases had been seen, though nothing was fitted to them. With an earlier build of VASP, no larger supercell and the atoms held, a blind test missed our pass mark on 20 donors, whose depths were 0.13 eV from measured ones on average (59% of the mean depth)."}, "values": {"host_band_gap_eV": 5.23, "stable_charges": [1, 0, -2], "further_charges_may_be_stable": true, "transition_levels": [{"charges": "+1/0", "above_valence_band_eV": 4.75, "below_conduction_band_eV": 0.48}, {"charges": "0/-2", "above_valence_band_eV": 5.22, "below_conduction_band_eV": 0.01}], "capture_of_a_carrier": {"charge_before": 0, "captures": "hole", "zero_phonon_line_eV": 4.75, "relaxation_energy_eV": 1.06, "mean_phonon_energy_meV": 73, "huang_rhys_factor": 14.7, "classical_barrier_to_nonradiative_capture_eV": 3.19, "emission_peak_if_radiative_eV": 3.69, "emission_width_at_300_K_eV": 0.7}}}, "DD-RSH-CAM": {"method": {"name": "DD-RSH-CAM supercell at one k-point, with the atoms relaxed from where r²SCAN left them after a search in PBEsol, and corrected for its size, with r²SCAN's changes of energy in a larger supercell of 128 atoms", "program": "Our DFT code, after the semilocal runs in VASP 6.6.1, with our own scripts for the search, the relaxations and the size correction", "known_error": "As it's run here, against 31 measured levels of 4d and 5d metals on a site (21 in Si or Ge), this method was 0.17 eV off on average, or 13% of the gap (32% at worst), and mostly too high, where guessing mid-gap is 25% off. Any that it didn't find in the gap (6) count as at its edge. That passed our mark. It gave no value for 2 more. As it's run here, 20 levels of single donors were 0.15 eV from measured ones on average, or 50% of their mean depth, and mostly too deep. The tests of the method as it's run here weren't blind: the calculation, and our rules for which values count, were refined after results on those cases had been seen, though nothing was fitted to them. With an earlier build of VASP, no larger supercell and the atoms held, a blind test missed our pass mark on 17 donors, whose depths were 0.19 eV from measured ones on average (79% of the mean depth)."}, "values": {"host_band_gap_eV": 5.99, "stable_charges": [1, 0, -2], "further_charges_may_be_stable": true, "transition_levels": [{"charges": "+1/0", "above_valence_band_eV": 5.34, "below_conduction_band_eV": 0.65}, {"charges": "0/-2", "above_valence_band_eV": 5.85, "below_conduction_band_eV": 0.13}], "capture_of_a_carrier": {"charge_before": 0, "captures": "hole", "zero_phonon_line_eV": 5.34, "relaxation_energy_eV": 1.1, "mean_phonon_energy_meV": 74, "huang_rhys_factor": 14.9, "classical_barrier_to_nonradiative_capture_eV": 4.08, "emission_peak_if_radiative_eV": 4.24, "emission_width_at_300_K_eV": 0.71}}}}, "agreement": "The functionals r²SCAN, HSE06 and DD-RSH-CAM agree that this defect can turn positive (a donor level), but not on whether it can also turn negative (an acceptor level): in r²SCAN it is stable at a charge of +1 and 0; in HSE06 and DD-RSH-CAM at +1, 0 and −2. A level counts here however deep it is, and needn't dope the crystal. Further charges may be stable in each. Of the levels that can be compared, (+1/0) differs most: r²SCAN, HSE06 and DD-RSH-CAM put it 86%, 91% and 89% of the way up their gaps, and differ by 5% of the gap. These results aren't independent: the hybrids start from r²SCAN's structures and spins, or from each other's, and try no other charge, and r²SCAN takes HSE06's band edges.", "formation_energy_from_the_elements_in_mid_gap": {"about": "The guest comes from its element at 0 K, and any atom that it replaces returns to its own, so no compound limits their chemical potentials. The Fermi level is in the middle of HSE06's gap, and each method has its own lowest charge there. The elements have r²SCAN's structures and magnetic orders in each method, but for weak moments and moves worth under 0.05 eV, and any change that r²SCAN found in a larger supercell is added in each. Unless it's noted otherwise, the r²SCAN and rev-vdW-DF2 values are VASP's, shifted by our DFT code's difference from it on single points in r²SCAN. The HSE06 value comes from the same code and supercells as its levels, with no dispersion forces. The rev-vdW-DF2 value comes from single points in VASP on r²SCAN's structures and spins, at each charge within 0.5 eV of the lowest in r²SCAN. HSE06's and rev-vdW-DF2's formation energies haven't been checked against measurements. HSE06's value rests on elemental Hf, and a hybrid is poorly suited to a metal with partly filled d bands.", "r²SCAN": {"program": "VASP, shifted towards our DFT code", "charge": 1, "energy_eV": 0.46}, "HSE06": {"program": "our DFT code", "charge": 1, "energy_eV": 0.55, "by_charge_with_fermi_level_at_valence_band_top_eV": {"+1": -2.06, "0": 2.69, "−2": 13.13}}, "rev-vdW-DF2": {"program": "VASP, shifted towards our DFT code", "charge": 1, "energy_eV": 0.74}, "agreement": {"on_the_sign": "they agree", "spread_eV": 0.28, "spread_as_percent_of_the_mean_size": 48}}, "explaining_quantities": {"about": "These are for the first supercell, and the charges that came out stable, except those whose energy is only an estimate. Each functional relaxes from the last one's structure, and stops once it's predicted to gain under 8 meV more (16 in r²SCAN, after its first step), so distances may be a few hundredths of an Å off its own minimum, or still the last one's. One k-point can split bonds that should be equal, by as much as 6% for a soft centre in a narrow gap, and so a splitting of that size doesn't show a real distortion. A guest's move off its site may be false too. Orbitals are Kohn–Sham ones at the supercell's one k-point, which misses the band edges, and count from that functional's own valence-band top with no correction for the cell's charge, so they aren't transition levels. The nearest atoms needn't all be bonded.", "host_band_edges_on_r²SCAN's_structure_with_the_mean_potentials_aligned": {"r²SCAN": {"valence_band_top_eV": 0.0, "conduction_band_bottom_eV": 4.48}, "HSE06": {"valence_band_top_eV": -0.63, "conduction_band_bottom_eV": 4.59}}, "host_static_permittivity_in_r²SCAN_principal_values": [8.0, 8.0, 9.3], "r²SCAN": {"moments_and_shares": "within VASP's atomic spheres", "nearest_atoms_of_the_replaced_atom_Å": {"N": [1.89, 1.89, 1.89, 1.89]}, "by_charge": {"+1": {"no_atom_moved_in_this_functional": true, "nearest_atoms_Å": {"N": [2.01, 2.02, 2.02, 2.03]}, "guest_off_its_site_Å": 0.06, "largest_move_of_a_host_atom_Å": 0.15, "the_cell's_moment_μB": 0, "highest_filled_orbital": {"eV": -0.24, "percent_on_the_guest": 1}, "lowest_empty_orbital": {"eV": 4.94, "percent_on_the_guest": 70}}, "0": {"nearest_atoms_Å": {"N": [2.03, 2.03, 2.12, 2.12]}, "guest_off_its_site_Å": 0.17, "largest_move_of_a_host_atom_Å": 0.23, "percent_of_the_trapped_carrier_on_the_guest": 59}}}, "HSE06": {"moments_and_shares": "Hirshfeld's and Voronoi's, in our DFT code", "nearest_atoms_of_the_replaced_atom_Å": {"N": [1.89, 1.9, 1.9, 1.9]}, "by_charge": {"+1": {"nearest_atoms_Å": {"N": [2.02, 2.03, 2.03, 2.05]}, "guest_off_its_site_Å": 0.06, "largest_move_of_a_host_atom_Å": 0.16, "the_cell's_moment_μB": 0, "highest_filled_orbital": {"eV": -0.25, "percent_on_the_guest": 0}, "lowest_empty_orbital": {"eV": 5.73, "percent_on_the_guest": 37}}, "0": {"nearest_atoms_Å": {"N": [2.03, 2.03, 2.11, 2.12]}, "guest_off_its_site_Å": 0.16, "largest_move_of_a_host_atom_Å": 0.23, "the_cell's_moment_μB": 1, "moment_on_the_guest_μB": 0.35, "highest_filled_orbital": {"eV": 4.06, "percent_on_the_guest": 29}, "lowest_empty_orbital": {"eV": 5.88, "percent_on_the_guest": 34}}, "-2": {"nearest_atoms_Å": {"N": [2.01, 2.12, 2.12, 2.3]}, "guest_off_its_site_Å": 0.4, "largest_move_of_a_host_atom_Å": 0.94, "the_cell's_moment_μB": 1, "moment_on_the_guest_μB": 0.42, "highest_filled_orbital": {"eV": 4.1, "percent_on_the_guest": 36}, "lowest_empty_orbital": {"eV": 5.63, "percent_on_the_guest": 27}}}}, "DD-RSH-CAM": {"moments_and_shares": "Hirshfeld's and Voronoi's, in our DFT code", "nearest_atoms_of_the_replaced_atom_Å": {"N": [1.89, 1.89, 1.9, 1.9]}, "by_charge": {"+1": {"nearest_atoms_Å": {"N": [2.03, 2.03, 2.03, 2.05]}, "guest_off_its_site_Å": 0.07, "largest_move_of_a_host_atom_Å": 0.16, "the_cell's_moment_μB": 0, "highest_filled_orbital": {"eV": -0.27, "percent_on_the_guest": 0}, "lowest_empty_orbital": {"eV": 6.7, "percent_on_the_guest": 35}}, "0": {"nearest_atoms_Å": {"N": [2.03, 2.03, 2.11, 2.13]}, "guest_off_its_site_Å": 0.16, "largest_move_of_a_host_atom_Å": 0.23, "the_cell's_moment_μB": 1, "moment_on_the_guest_μB": 0.35, "highest_filled_orbital": {"eV": 4.26, "percent_on_the_guest": 29}, "lowest_empty_orbital": {"eV": 6.83, "percent_on_the_guest": 26}}, "-2": {"nearest_atoms_Å": {"N": [2.01, 2.12, 2.12, 2.31]}, "guest_off_its_site_Å": 0.39, "largest_move_of_a_host_atom_Å": 0.94, "the_cell's_moment_μB": 1, "moment_on_the_guest_μB": 0.43, "highest_filled_orbital": {"eV": 4.32, "percent_on_the_guest": 36}, "lowest_empty_orbital": {"eV": 6.59, "percent_on_the_guest": 26}}}}}, "structure": {"host": {"relaxed_in": "r²SCAN", "relaxed_by": "our DFT code", "cell": {"a": 10.019, "b": 6.231, "c": 7.364, "beta": 132.87}, "sites": [["Ga", "2a", 0, 0, 0], ["Al", "2a", 0.0854, 0, 0.6667], ["Al", "2a", 0.5012, 0, 0.0005], ["Al", "2a", 0.5827, 0, 0.666], ["Al", "4b", 0.2511, 0.2502, 0.5008], ["Al", "4b", 0.3348, 0.2494, 0.1681], ["N", "2a", 0.3109, 0, 0.0007], ["N", "2a", 0.3929, 0, 0.6667], ["N", "2a", 0.8052, 0, 1], ["N", "2a", 0.8928, 0, 0.6602], ["N", "4b", 0.0613, 0.2506, 0.5008], ["N", "4b", 0.1471, 0.2548, 0.1709]], "starting_structure": "an ordered model of a disordered alloy, made by putting other elements into a structure from the Materials Project or the Crystallography Open Database and relaxing it with the learned potential PET-OMat"}, "defect_in_r²SCAN": {"supercell_vectors_Å": [[-5.009, -6.231, -5.396], [5.009, -6.231, 5.396], [-5.01, -6.231, 5.398]], "the_16_nearest_atoms_from_the_guest_by_charge_Å": {"+1": [["N", 0.52, 1.68, -0.98], ["N", 0.58, -1.67, -0.98], ["N", 0.58, 0.01, 1.94], ["N", -2.03, 0.04, 0.02], ["N", 2.98, -0.03, 0.02], ["Al", 2.49, -1.59, -0.93], ["Al", 2.49, 0.01, 1.85], ["Ga", 2.49, 1.6, -0.93], ["Al", -0.06, -3.16, 0.0], ["Al", -0.08, -1.58, 2.75], ["Al", -0.05, 1.6, 2.75], ["Al", -0.05, -1.58, -2.76], ["Al", -0.07, 3.18, 0.0], ["Al", -2.61, 0.01, 1.83], ["Al", -2.61, 1.59, -0.92], ["Al", -0.08, 1.6, -2.76]], "0": [["N", 0.61, 0.15, 1.93], ["N", 0.6, -1.59, -1.1], ["N", 0.43, 1.79, -1.04], ["N", -2.11, 0.18, -0.06], ["N", 2.94, 0.08, -0.05], ["Al", -0.16, -1.46, 2.59], ["Al", -0.14, -2.98, -0.03], ["Al", 2.47, 0.12, 1.8], ["Al", 2.48, -1.49, -1.01], ["Ga", 2.39, 1.71, -0.99], ["Ga", -2.65, -1.45, -0.96], ["Al", -2.65, 0.11, 1.74], ["Al", -0.1, 1.71, 2.68], ["Al", -0.09, -1.47, -2.83], ["Al", -0.13, 3.28, -0.07], ["Al", -0.13, 1.7, -2.81]]}}}, "notes": {"on all the methods": ["Charges from +1 to −3 were calculated, in a supercell of 64 atoms whose images lie 9.6 Å apart. There, at one mean-value k-point, away from Γ, VASP relaxed 125 defect structures with PBEsol, and then, with r²SCAN, the best at each charge that the defect held. A relaxation stops, often at its first step in the second functional, once it is predicted to gain under 4 meV more in the first or 8 meV in the second (16 after its first step), and that gain is counted. One that runs out of steps may have up to 50 meV left. The size correction (after Kumagai and Oba) uses a static permittivity of 8.0 to 9.3 by axis. Of the structures in PBEsol, 28 began from random distortions on the reported site, at charges of +1, 0 and −2. Where PBEsol left other forms near the best there, the lowest few were relaxed in r²SCAN too. Last, six in PBEsol began from the best structure of a nearby charge, which led to a lower state at a charge of −1. That stage, with its finds carried to nearby charges, lowered the first supercell's own state by 0.11 eV at −1. Each of three sites of Al had its own search through the charges. The numbers here are for the site Al5, on which the defect costs least in r²SCAN, to within 0.05 eV, at a charge of 0. Of the five sites that Al has, only three were calculated.", "The levels on the other sites are only for information, and are from r²SCAN's energies in the first supercell, counted from HSE06's valence-band top. On Al3 it costs 0.01 eV more in mid-gap, and has (+1/0) at 4.52 eV. On Al4 it costs 0.02 eV more in mid-gap, and has (+1/0) at 4.56 eV.", "Only the nearest neighbours are listed, so longer bonds may be left out.", "An element's sites are numbered in the order in which the structure lists them.", "Every value leaves out spin–orbit coupling, which in r²SCAN hardly changes the host's gap. It is strong in the 5d shell of Hf, so any level or spin that involves that shell is less sure.", "The host was relaxed with its symmetry kept. On a coarser k-mesh that both codes took, VASP's gap with the supercell's PAW files differs from our DFT code's in HSE06 by −0.008 eV (−0.2%), and in DD-RSH-CAM by −0.045 eV (−0.7%). The conduction-band bottom is set by our DFT code's gap, so depths below it from VASP's cells would change by as much against VASP's own.", "DD-RSH-CAM's share of exact exchange comes from the electronic permittivity in r²SCAN, and wasn't made self-consistent. Fitted to the screening in the random-phase approximation on r²SCAN's bands, its inverse range is 1.44 Å⁻¹.", "The search can still miss a lower structure. In 91 settled defects of a random sample, twelve further random starting structures at each charge that they held lowered the least energy at some Fermi level by over 0.1 eV in 11, in r²SCAN's first supercell. The median of those falls was 0.4 eV (17% of the gap), and the largest 1.9 eV. Counting unstable charges too, 27 of 424 states fell by over 0.1 eV. This record's values include no such further random structures.", "At a charge of −1, the search's last stage replaced its earlier state, for a gain of under 0.5 eV. That earlier state could still be the lower in a larger supercell or a hybrid.", "To scale any error here, 0.1 eV is 1.9% of this crystal's gap in HSE06. The tests and other runs of ours that the methods' notes cite mostly used earlier builds of the programs."], "on r²SCAN": ["Aligned by the mean electrostatic potential, HSE06's valence-band top lies 0.63 eV below r²SCAN's, and its conduction-band bottom 0.11 eV above r²SCAN's, whose gap is 4.48 eV with the supercell's settings. Unless it is said below, a deep level stays put while those edges move, so its depth changes by that edge's shift.", "With r²SCAN, VASP also relaxed the states that are stable or nearly so in a larger supercell, of 128 atoms whose images lie 11.8 Å apart, and corrected them likewise. That changed their energies by +0.01 eV at +1, −0.01 eV at 0 and −0.01 eV at 0 with the electron trapped. The results include those changes, while the structures and the relaxation that follows a capture are the first cell's. Any other charge takes the change of the nearest one that was repeated without a trapped carrier. Counting from the valence-band top, the first cell alone gave (+1/0) at 4.53 eV.", "At the level (+1/0) the electron is localised on a single Hf (one with 5 N neighbours). Its energy is taken from the orbital that it fills, in the distorted cell with that orbital empty, since r²SCAN would spread it out, and moves with the conduction-band bottom from r²SCAN to HSE06. It isn't known whether the defect can turn negative, since no starting structure put a second electron into the first one's distortion.", "At a charge of +1, it has 4 N at 2.02 Å, where Al had 4 N at 1.89 Å. At a charge of 0 the defect has the localised electron. 59% of its orbital is on one Hf. The Hf's 5 bonds to N, of 2.01 to 2.98 Å, change by between −0.04 and +0.11 Å.", "These energies put the crystal 2 meV per atom above its competing phases of other formulas, which is within the functional's error, so it is taken as level with them, which narrows the chemical potentials' range or fixes them.", "At a charge of 0 the defect can capture a hole from the valence-band top, which frees 4.51 eV. The atoms then move, by 2.1 amu^½ Å in mass-weighted distance, and give 0.99 eV to phonons, so the emission peaks at 3.52 eV. Of that relaxation, 0.25 eV is the correction for the cell's size, mostly for the ions' polarisation beyond it. The motion and its forces are only those within the cell. By the forces that set off that motion, the phonons' mean energy is 73 meV, and so the Huang–Rhys factor is 14. That makes the band 0.63 eV wide at half its height in the cold, and 0.67 eV at 300 K. The two states' parabolas cross 3.1 eV up, which is the classical barrier to capture without light. Any error in HSE06's gap passes into these energies. Stiff modes rule the phonons' mean energy, so the Huang–Rhys factor is a lower bound. This isn't the light of a transition within Hf's own d or f shells, which wasn't calculated. In our tests of an earlier version of this method in GaN, emission peaks were 0.15 to 0.9 eV too low, or 4 to 26% of its gap.", "Where Hf has a partly filled d or f shell, its levels are less sure, since r²SCAN misplaces such a shell.", "With the Fermi level at the valence-band top, the formation energy is 20.08 eV at a charge of −3. By these runs that charge is never stable, and in a larger cell the defect may not keep it.", "N₂ is taken as no richer than at 1000 K and 1 bar, and all else is at 0 K. With the Fermi level less than 1.48 eV above the valence-band top its energy is below zero, so it would form until it had pushed the Fermi level back.", "HSE06 often makes so wide a gap too narrow, by a few tenths of an eV or, in the widest, by over 2 eV, so levels may lie further from one edge or both than is given, and one just inside the true gap may be missed. The edges' error also passes into the formation energies of charged states, and of those with a shallow or localised carrier.", "The chemical potentials rest on energies at 0 K in r²SCAN, by our DFT code, of the elements, the host and any competing phases, each relaxed within its symmetry and searched for lower magnetic states in small cells. Those phases were picked from lists of known and predicted crystals by earlier calculations and learned potentials' estimates, so one may have been missed. Unmeasured cells that seem to be only the host with a little of the guest weren't counted."], "on HSE06": ["Our DFT code then relaxed the perfect cell and seven of the defect's structures in HSE06, on the same lattice. The perfect cell's atoms moved by up to 0.01 Å, which gained 0.01 eV, and the defect's structures were given the same moves beforehand. The valence-band top and the gap of 5.23 eV are HSE06's by our DFT code for the crystal's own cell, whose atoms were relaxed likewise, but on a k-mesh and with its symmetry kept. That hardly changed the gap.", "At each structure's end our DFT code searched for a lower electronic state, with the net spin free. The atoms were held in that search, so it can miss a state that is lower only once they have moved. For the states that count it found none more than 0.03 eV lower.", "With r²SCAN, VASP also relaxed the states that are stable or nearly so in a larger supercell, of 128 atoms whose images lie 11.8 Å apart, and corrected them likewise. That changed their energies by +0.01 eV at +1 and −0.01 eV at 0. HSE06 wasn't run in that cell, and its energies at those charges are given the same changes. Any other charge takes the change of the nearest one that was repeated without a trapped carrier. Where its own electron is spread and not trapped, that state takes the change of the one without it.", "As the Fermi level rises through the gap, the defect's charge goes from +1 to 0, then −2. (+1/0) lies 4.75 eV above the valence-band top and 0.48 eV below the conduction-band bottom. (0/−2) lies 5.22 eV above the valence-band top and 0.01 eV below the conduction-band bottom. It takes more than one electron at once (negative U), and there the charge −1 lies 0.16 eV higher.", "Counting from the valence-band top, the study from r²SCAN's energies, in the same gap, has (+1/0) at 4.51 eV. That study's energy at a charge of 0 isn't plain r²SCAN's, whose self-interaction tends to spread a carrier. The trapped electron's energy is taken from its orbital, as calculated in the same structure without that carrier.", "At a charge of +1, it has 4 N at 2.03 Å, where Al had 4 N at 1.89 Å. At a charge of 0, with one unpaired electron and 35% of the atoms' spin on one Hf, it has 4 N at 2.03 to 2.12 Å, where Al had 4 N at 1.89 Å. At a charge of −2, with one unpaired electron and 42% of the atoms' spin on one Hf, it has 4 N at 2.01 to 2.30 Å, where Al had 4 N at 1.89 Å, and lies 0.4 Å off the site, and one N atom has moved 0.9 Å off its site.", "The defect's own relaxation in HSE06 gained 0.00 eV at +1, 0.02 eV at 0, 0.01 eV at −1, 0.02 eV at −2 and 0.02 eV at −3. With self-interaction taken out, the study in r²SCAN traps an electron 0.72 eV from the conduction-band bottom, at a charge of 0. Methods can differ by half an eV or more on such a carrier, even on one structure.", "At a charge of 0 the defect can capture a hole from the valence-band top, which frees 4.75 eV. The atoms then move, by 2.2 amu^½ Å in mass-weighted distance, and give 1.06 eV to phonons, so the emission peaks at 3.69 eV. Of that relaxation, 0.25 eV is the correction for the cell's size, mostly for the ions' polarisation beyond it. The motion and its forces are only those within the cell. By the forces that set off that motion, the phonons' mean energy is 73 meV, and so the Huang–Rhys factor is 15. That makes the band 0.65 eV wide at half its height in the cold, and 0.70 eV at 300 K. The two states' parabolas cross 3.2 eV up, which is the classical barrier to capture without light. Any error in HSE06's gap passes into these energies. Stiff modes rule the phonons' mean energy, so the Huang–Rhys factor is a lower bound. This isn't the light of a transition within Hf's own d or f shells, which wasn't calculated. This hybrid's light, as it's calculated here, wasn't checked against measurement.", "Where Hf has a partly filled d or f shell, its levels are less sure, since its starting structures and spins come from semilocal functionals, and a hybrid too can misplace such a shell. That near the conduction-band bottom, and at so high a charge, (0/−2) may not lie in the gap at all, given the error of the correction for the cell's size.", "No starting structure put a second electron into the first one's distortion, so a state with two may lie lower than any here, which would deepen its level or add one.", "HSE06 often makes so wide a gap too narrow, by a few tenths of an eV or, in the widest, by over 2 eV, so levels may lie further from one edge or both than is given, and one just inside the true gap may be missed."], "on DD-RSH-CAM": ["Our DFT code then relaxed the perfect cell and eight of the defect's structures in DD-RSH-CAM, on the same lattice. The perfect cell's atoms moved by up to 0.01 Å, which gained 0.00 eV, and the defect's structures were given the same moves beforehand. The valence-band top and the gap of 5.99 eV are DD-RSH-CAM's by our DFT code for the crystal's own cell, whose atoms were relaxed likewise, but on a k-mesh and with its symmetry kept. That hardly changed the gap. DD-RSH-CAM's share of exact exchange falls from 100% at short range to 23% at long range, which is the inverse of the crystal's electronic permittivity, and is half way between at 0.3 Å.", "At each structure's end our DFT code searched for a lower electronic state, with the net spin free. The atoms were held in that search, so it can miss a state that is lower only once they have moved. For the states that count it found none more than 0.03 eV lower.", "With r²SCAN, VASP also relaxed the states that are stable or nearly so in a larger supercell, of 128 atoms whose images lie 11.8 Å apart, and corrected them likewise. That changed their energies by +0.01 eV at +1 and −0.01 eV at 0. DD-RSH-CAM wasn't run in that cell, and its energies at those charges are given the same changes. Any other charge takes the change of the nearest one that was repeated without a trapped carrier. Where its own electron is spread and not trapped, that state takes the change of the one without it.", "As the Fermi level rises through the gap, the defect's charge goes from +1 to 0, then −2. (+1/0) lies 5.34 eV above the valence-band top and 0.65 eV below the conduction-band bottom. (0/−2) lies 5.85 eV above the valence-band top and 0.13 eV below the conduction-band bottom. It takes more than one electron at once (negative U), and there the charge −1 lies 0.13 eV higher.", "Counting from the valence-band top, the study from r²SCAN's energies, in HSE06's gap of 5.2 eV, has (+1/0) at 4.51 eV. That puts (+1/0) 0.72 eV below HSE06's conduction-band bottom. That study's energy at a charge of 0 isn't plain r²SCAN's, whose self-interaction tends to spread a carrier. The trapped electron's energy is taken from its orbital, as calculated in the same structure without that carrier.", "At a charge of +1, it has 4 N at 2.04 Å, where Al had 4 N at 1.89 Å. At a charge of 0, with one unpaired electron and 35% of the atoms' spin on one Hf, it has 4 N at 2.03 to 2.13 Å, where Al had 4 N at 1.89 Å. At a charge of −2, with one unpaired electron and 43% of the atoms' spin on one Hf, it has 4 N at 2.01 to 2.31 Å, where Al had 4 N at 1.89 Å, and lies 0.4 Å off the site, and one N atom has moved 0.9 Å off its site.", "The defect's own relaxation in DD-RSH-CAM gained 0.01 eV at +1, 0.02 eV at 0, 0.01 eV at −1, 0.03 eV at −2 and 0.02 eV at −3. With self-interaction taken out, the study in r²SCAN traps an electron 0.72 eV from the conduction-band bottom, at a charge of 0. Methods can differ by half an eV or more on such a carrier, even on one structure.", "At a charge of 0 the defect can capture a hole from the valence-band top, which frees 5.34 eV. The atoms then move, by 2.1 amu^½ Å in mass-weighted distance, and give 1.10 eV to phonons, so the emission peaks at 4.24 eV. Of that relaxation, 0.26 eV is the correction for the cell's size, mostly for the ions' polarisation beyond it. The motion and its forces are only those within the cell. By the forces that set off that motion, the phonons' mean energy is 74 meV, and so the Huang–Rhys factor is 15. That makes the band 0.67 eV wide at half its height in the cold, and 0.71 eV at 300 K. The two states' parabolas cross 4.1 eV up, which is the classical barrier to capture without light. Any error in DD-RSH-CAM's gap passes into these energies. Stiff modes rule the phonons' mean energy, so the Huang–Rhys factor is a lower bound. This isn't the light of a transition within Hf's own d or f shells, which wasn't calculated. This hybrid's light, as it's calculated here, wasn't checked against measurement.", "Where Hf has a partly filled d or f shell, its levels are less sure, since its starting structures and spins come from semilocal functionals, and a hybrid too can misplace such a shell. That near the conduction-band bottom, and at so high a charge, (0/−2) may not lie in the gap at all, given the error of the correction for the cell's size.", "No starting structure put a second electron into the first one's distortion, so a state with two may lie lower than any here, which would deepen its level or add one."]}, "run_times": ["HSE06 single point, with a search for lower states, in our DFT code, 2 runs (64 atoms): 63 to 99 s each on 8 vCPUs (AMD EPYC, Intel Xeon).", "HSE06 relaxation, with a search for lower states, in our DFT code, 8 runs (64 atoms): 53 to 508 s each on 8 vCPUs (AMD EPYC, Intel Xeon).", "HSE06 band edges of the host in our DFT code (16 atoms): 16 s on 16 vCPUs (AMD EPYC).", "HSE06 relaxation of the host's own cell in our DFT code (16 atoms): 155 s on 8 vCPUs (Intel Xeon).", "HSE06 band edges of the host in our DFT code (16 atoms): 84 s on 8 vCPUs (Intel Xeon).", "DD-RSH-CAM single point, with a search for lower states, in our DFT code, 2 runs (64 atoms): 89 to 124 s each on 8 vCPUs (AMD EPYC).", "DD-RSH-CAM relaxation, with a search for lower states, in our DFT code, 9 runs (64 atoms): 70 to 1,448 s each on 8 vCPUs (AMD EPYC, Intel Xeon).", "DD-RSH-CAM band edges of the host in our DFT code (16 atoms): 28 s on 16 vCPUs (AMD EPYC).", "DD-RSH-CAM relaxation of the host's own cell in our DFT code (16 atoms): 94 s on 8 vCPUs (AMD EPYC).", "DD-RSH-CAM band edges of the host in our DFT code (16 atoms): 79 s on 8 vCPUs (AMD EPYC).", "HSE06 single point of a reference in our DFT code, 2 runs (1 to 2 atoms): 12 to 78 s each on 8 vCPUs (AMD EPYC).", "r²SCAN single point, with a search for lower states, in our DFT code, 3 runs (64 atoms): 20 to 56 s each on 8 vCPUs (AMD EPYC, Intel Xeon).", "r²SCAN single point of a reference in our DFT code, 2 runs (1 to 2 atoms): 3 to 11 s each on 8 vCPUs (AMD EPYC)."]}